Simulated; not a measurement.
{"material": "amorphous SiO₂/largely crystalline HfO₂ with an oxide layer of 50% Ca and 50% Sr", "family": "dipole layers between amorphous silica and largely crystalline hafnia", "design": {"dopant": "Sr", "codopant": "Ca", "share": 50}, "added_cations_1e14_per_cm2": {"Ca": 3.63, "Sr": 3.63}, "method": "Learned potentials made this structure. NEP89 quenched the two films, and PET-MAD relaxed them, and then, with every mass set to 25 u, melted the middle of the stack at 5000 K, held it at 3200 K for 4.5 ps, cooled it to 1400 K in 9 ps and then to 100 K, and relaxed it. r²SCAN at 500 eV (PAW, Γ point, dipole correction) then relaxed it for up to 12 steps, towards 0.12 eV/Å. Atoms tagged 0 stayed where the potentials put them, and those tagged 2 moved as one body. The undoped stacks' and crystalline oxides' values were calculated beforehand in the DFT code, with the same PAW files. A threshold shift is the vacuum step of a blank, which is the same stack with a layer of HfO₂, less this stack's.", "check_against_measurements": "This method missed its check: for six elements, differences between mean shifts were 0.32 V off, where 0.25 was allowed and predicting no change gives 0.44. That supports a large change's direction, and not its size. The other quantities are unchecked. No measured shift was compared for Ca. Measured with Sr alone, in other stacks: the most negative of five caps of unknown dose (Kirsch et al., Applied Physics Letters, 2008), whose shifts were 0.25 to 0.6 V in size (Sivasubramani et al., VLSI Symposium 2007).", "limits": "There is no silicon channel, gate metal or fixed charge, and the layer was put at the interface by hand. The potentials have no explicit long-range electrostatics. PET-MAD's energies favour large dipoles more than r²SCAN's do, so it probably exaggerates differences between layers. The slab's free faces can set its gap. The melt's height is fixed by an assumed volume for each oxide, which the added thickness mostly repeats.", "note": "This is one small glass. Its step scatters from glass to glass by 0.6 to 1.2 V, depending on the layer, so only the mean of many is a prediction. A state's shares are as the DFT code divides it among the atoms, and another division would give other shares.", "zero_of_the_shifts": "The blank only adds HfO₂ to HfO₂, which should shift nothing, yet its vacuum step lies 0.26 ± 0.05 V from that of the stack with no layer, for an unknown cause. So the zero of these shifts is unsure by about that much, and those from the blank were mostly more negative than the measured ones.", "threshold_shift_of_all_cells_V": {"mean": -1.178, "standard_error": 0.075, "cells": 127, "mean_from_the_stack_with_no_layer": -0.917}, "r2SCAN": {"vacuum_step_hafnia_less_silica_eV": -0.246, "slab_gap_eV": 4.038, "highest_filled_state_shares": {"O": 0.96, "Si": 0.0, "Hf": 0.04, "Sr": 0.0, "Ca": 0.0}, "lowest_empty_state_shares": {"O": 0.57, "Si": 0.07, "Hf": 0.14, "Sr": 0.09, "Ca": 0.14}, "threshold_shift_V": -1.595, "largest_force_left_eV_per_angstrom": 0.087, "dopants": {"Ca": {"effective_coordination_number": 5.15, "oxygen_bond_angstrom": 2.344, "share_of_its_oxygens_on_Si": 0.75, "share_of_its_oxygens_on_Hf": 0.35}, "Sr": {"effective_coordination_number": 5.97, "oxygen_bond_angstrom": 2.61, "share_of_its_oxygens_on_Si": 0.64, "share_of_its_oxygens_on_Hf": 0.45}}, "Si_O_Si_bridges": 40, "oxygens_on_one_Si": 16, "O_O_bonds": 0}, "structure_from_the_learned_potentials": {"cell_angstrom": [10.5, 10.5, 29.0], "elements": "O Si O Si O O Si Si O Si O Si O O O O Si O O O O Si Si O O O Si O O O O O Si O O O O Si O O O O Si O O Si Si Si O O O Si O O Si O O O O O O Si Si O O O O O Si Si Si Si O Hf O O Hf O O O Hf Hf O O O Hf O Hf O Hf O O Hf O O O O Hf O O O O O Hf Hf O O Hf Hf O O Hf Hf O Hf O O Hf O O O O O O O O Hf O Hf O Hf O O O O O O Hf O O O Hf Hf Hf O O Sr Ca O O O Ca Ca O O Sr Sr Sr O Ca", "tags": "0011100001111100010101111001100101010111011010111111001101100000000000111122222221121211112122221211111121212222222221211112222111221212111121111111111111111111", "positions_angstrom": [[10.264, 2.8, 5.434], [2.263, 7.018, 6.978], [2.589, 6.851, 13.265], [0.173, 8.484, 15.56], [4.118, 8.007, 10.72], [3.798, 2.827, 8.223], [10.419, 5.594, 7.474], [8.931, 3.667, 5.943], [3.517, 6.931, 5.975], [6.039, 6.536, 16.814], [4.358, 1.057, 10.097], [3.938, 2.601, 9.817], [7.08, 4.748, 11.897], [6.031, 9.795, 10.957], [2.628, 7.058, 8.559], [5.298, 7.05, 7.799], [6.586, 6.3, 8.391], [9.975, 8.905, 14.178], [7.691, 7.498, 8.456], [8.775, 6.451, 10.574], [1.378, 5.684, 6.795], [9.499, 2.831, 11.676], [5.021, 8.799, 11.89], [9.616, 4.446, 11.961], [9.392, 2.553, 10.032], [4.754, 1.205, 6.282], [3.985, 2.627, 6.619], [7.034, 1.36, 9.843], [0.472, 2.427, 12.234], [5.816, 10.239, 8.252], [1.142, 0.468, 6.064], [5.362, 7.615, 17.882], [9.658, 3.0, 8.504], [0.276, 0.113, 11.01], [2.437, 2.69, 6.07], [2.714, 1.733, 13.202], [10.167, 6.987, 8.25], [5.706, 4.882, 11.077], [5.131, 3.48, 10.501], [4.051, 9.749, 12.775], [7.506, 3.908, 5.156], [1.525, 8.401, 10.56], [5.826, 0.391, 9.727], [3.308, 9.922, 7.374], [8.749, 6.455, 13.232], [5.055, 7.336, 6.212], [0.508, 9.516, 9.914], [9.038, 7.41, 9.321], [6.084, 5.829, 9.841], [8.396, 1.963, 12.397], [9.47, 8.887, 9.797], [3.041, 5.668, 12.309], [1.452, 8.335, 6.47], [1.031, 9.946, 8.471], [2.749, 7.392, 10.124], [2.614, 2.857, 10.708], [5.306, 8.948, 5.988], [2.469, 5.95, 10.807], [6.04, 7.977, 12.782], [5.923, 6.235, 5.346], [10.247, 4.506, 8.656], [1.723, 9.815, 7.049], [6.281, 4.722, 5.918], [6.855, 5.044, 7.407], [4.933, 3.802, 5.99], [8.547, 2.899, 7.325], [9.44, 5.187, 6.252], [0.447, 2.175, 7.919], [0.943, 2.064, 6.349], [4.836, 10.209, 6.947], [2.021, 2.807, 12.241], [8.461, 5.597, 11.937], [2.033, 2.619, 17.759], [0.756, 9.37, 18.308], [0.665, 6.408, 23.78], [0.66, 8.85, 23.842], [9.414, 2.462, 23.419], [2.41, 6.457, 21.821], [4.16, 6.407, 23.779], [2.412, 1.21, 21.837], [2.411, 7.703, 23.411], [5.865, 0.758, 16.508], [2.177, 5.294, 18.131], [9.411, 9.182, 22.028], [7.786, 7.749, 19.199], [5.914, 2.462, 23.419], [4.204, 0.049, 20.191], [6.015, 1.336, 19.745], [4.179, 7.846, 20.042], [2.409, 6.609, 19.6], [5.908, 6.461, 21.821], [4.928, 5.945, 15.861], [0.664, 5.045, 22.303], [2.412, 3.928, 22.022], [7.662, 8.85, 23.844], [0.662, 3.607, 23.838], [7.718, 0.135, 20.276], [9.411, 7.706, 23.412], [6.093, 10.252, 18.353], [2.499, 8.068, 18.092], [4.302, 9.952, 16.526], [6.361, 5.334, 17.939], [0.735, 2.598, 20.034], [9.36, 6.559, 19.728], [4.162, 10.297, 22.32], [0.638, 0.023, 20.103], [9.414, 6.458, 21.825], [0.659, 3.95, 18.556], [7.663, 10.298, 22.322], [5.913, 3.933, 22.024], [7.663, 1.165, 23.796], [2.412, 2.46, 23.42], [0.662, 10.297, 22.32], [9.416, 3.928, 22.02], [7.665, 5.044, 22.301], [0.665, 1.163, 23.796], [4.16, 8.848, 23.84], [9.398, 1.28, 19.741], [4.163, 1.162, 23.795], [2.191, 4.346, 12.842], [4.222, 5.337, 20.038], [9.41, 5.204, 18.247], [6.441, 2.36, 17.789], [5.913, 9.186, 22.032], [7.665, 3.607, 23.834], [5.912, 1.214, 21.837], [5.911, 7.704, 23.411], [4.746, 1.91, 15.393], [7.918, 9.038, 17.596], [9.434, 2.7, 18.172], [4.162, 5.044, 22.303], [2.411, 9.183, 22.029], [7.602, 5.3, 20.183], [9.413, 1.209, 21.839], [0.462, 7.782, 19.535], [7.66, 6.41, 23.774], [2.457, 0.087, 18.292], [2.493, 1.55, 19.684], [0.666, 5.307, 20.199], [7.319, 10.085, 15.896], [4.161, 3.605, 23.836], [7.795, 3.855, 18.558], [4.129, 9.274, 18.554], [5.78, 6.573, 19.732], [4.614, 5.345, 12.174], [9.37, 10.366, 18.236], [4.174, 3.958, 17.489], [2.617, 1.026, 16.115], [9.76, 8.344, 16.944], [4.27, 2.456, 19.482], [1.228, 9.672, 16.06], [8.428, 0.233, 11.027], [7.708, 8.185, 14.205], [7.649, 2.628, 20.08], [0.946, 7.081, 15.433], [3.3, 7.679, 15.491], [5.08, 1.479, 12.954], [1.589, 9.96, 12.863], [7.332, 7.346, 16.305], [0.431, 5.985, 13.635]]}, "structure_after_r2SCAN": {"cell_angstrom": [10.5, 10.5, 29.0], "elements": "O Si O Si O O Si Si O Si O Si O O O O Si O O O O Si Si O O O Si O O O O O Si O O O O Si O O O O Si O O Si Si Si O O O Si O O Si O O O O O O Si Si O O O O O Si Si Si Si O Hf O O Hf O O O Hf Hf O O O Hf O Hf O Hf O O Hf O O O O Hf O O O O O Hf Hf O O Hf Hf O O Hf Hf O Hf O O Hf O O O O O O O O Hf O Hf O Hf O O O O O O Hf O O O Hf Hf Hf O O Sr Ca O O O Ca Ca O O Sr Sr Sr O Ca", "tags": "0011100001111100010101111001100101010111011010111111001101100000000000111122222221121211112122221211111121212222222221211112222111221212111121111111111111111111", "positions_angstrom": [[10.264, 2.8, 5.434], [2.263, 7.018, 6.978], [2.851, 7.009, 13.053], [0.955, 8.326, 15.468], [4.268, 8.136, 10.632], [3.798, 2.827, 8.223], [10.419, 5.594, 7.474], [8.931, 3.667, 5.943], [3.517, 6.931, 5.975], [6.956, 6.7, 16.465], [4.396, 1.078, 10.084], [3.971, 2.625, 9.815], [7.231, 4.658, 11.82], [6.199, 9.903, 10.9], [2.628, 7.058, 8.559], [5.298, 7.05, 7.799], [6.586, 6.3, 8.391], [10.605, 8.527, 14.098], [7.691, 7.498, 8.456], [8.822, 6.377, 10.517], [1.378, 5.684, 6.795], [9.692, 2.764, 11.697], [5.203, 8.885, 11.829], [9.77, 4.378, 11.898], [9.502, 2.491, 10.039], [4.754, 1.205, 6.282], [3.985, 2.627, 6.619], [7.025, 1.513, 9.73], [0.66, 2.389, 12.313], [5.816, 10.239, 8.252], [1.142, 0.468, 6.064], [6.297, 7.77, 17.538], [9.658, 3.0, 8.504], [0.368, 0.083, 11.019], [2.437, 2.69, 6.07], [3.029, 1.893, 13.231], [10.167, 6.987, 8.25], [5.822, 4.857, 11.08], [5.185, 3.478, 10.502], [4.276, 9.848, 12.735], [7.506, 3.908, 5.156], [1.638, 8.371, 10.556], [5.871, 0.467, 9.677], [3.308, 9.922, 7.374], [8.922, 6.411, 13.149], [5.055, 7.336, 6.212], [0.591, 9.467, 9.938], [9.046, 7.4, 9.318], [6.105, 5.837, 9.848], [8.561, 1.878, 12.372], [9.535, 8.847, 9.838], [3.23, 5.708, 12.252], [1.452, 8.335, 6.47], [1.031, 9.946, 8.471], [2.908, 7.423, 10.1], [2.664, 2.902, 10.713], [5.306, 8.948, 5.988], [2.785, 5.925, 10.706], [6.234, 8.058, 12.709], [5.923, 6.235, 5.346], [10.247, 4.506, 8.656], [1.723, 9.815, 7.049], [6.281, 4.722, 5.918], [6.855, 5.044, 7.407], [4.933, 3.802, 5.99], [8.547, 2.899, 7.325], [9.44, 5.187, 6.252], [0.447, 2.175, 7.919], [0.943, 2.064, 6.349], [4.836, 10.209, 6.947], [2.192, 2.88, 12.292], [8.614, 5.518, 11.892], [2.96, 2.736, 17.362], [1.677, 9.473, 18.037], [1.628, 6.542, 23.387], [1.623, 8.984, 23.449], [10.378, 2.596, 23.026], [3.374, 6.591, 21.429], [5.124, 6.541, 23.386], [3.375, 1.344, 21.445], [3.374, 7.837, 23.018], [6.752, 0.898, 16.125], [3.159, 5.408, 17.775], [10.375, 9.316, 21.636], [8.688, 7.896, 18.904], [6.877, 2.596, 23.026], [5.138, 0.195, 19.794], [6.947, 1.491, 19.36], [5.128, 7.988, 19.678], [3.37, 6.723, 19.24], [6.872, 6.595, 21.428], [5.858, 6.165, 15.465], [1.627, 5.178, 21.91], [3.375, 4.062, 21.629], [8.626, 8.984, 23.451], [1.626, 3.74, 23.445], [8.667, 0.248, 19.843], [10.375, 7.84, 23.019], [6.996, 10.42, 17.962], [3.415, 8.19, 17.742], [5.21, 10.061, 16.141], [7.288, 5.476, 17.55], [1.685, 2.74, 19.641], [10.318, 6.709, 19.32], [5.125, 10.43, 21.927], [1.58, 0.171, 19.735], [10.378, 6.592, 21.432], [1.611, 4.092, 18.165], [8.627, 10.432, 21.929], [6.877, 4.066, 21.632], [8.627, 1.298, 23.404], [3.376, 2.594, 23.027], [1.625, 10.43, 21.927], [10.379, 4.062, 21.627], [8.629, 5.178, 21.908], [1.629, 1.297, 23.403], [5.124, 8.982, 23.447], [10.339, 1.445, 19.348], [5.127, 1.296, 23.402], [2.302, 4.452, 12.817], [5.185, 5.466, 19.672], [10.36, 5.353, 17.84], [7.38, 2.507, 17.372], [6.877, 9.32, 21.639], [8.629, 3.741, 23.441], [6.876, 1.348, 21.445], [6.875, 7.838, 23.018], [5.534, 2.049, 15.07], [8.793, 9.229, 17.355], [10.373, 2.852, 17.784], [5.125, 5.178, 21.91], [3.374, 9.317, 21.636], [8.578, 5.427, 19.785], [10.376, 1.343, 21.446], [1.45, 7.927, 19.299], [8.624, 6.544, 23.382], [3.359, 0.205, 17.893], [3.433, 1.683, 19.282], [1.606, 5.434, 19.8], [8.204, 10.203, 15.555], [5.125, 3.739, 23.443], [8.735, 4.004, 18.165], [5.037, 9.398, 18.176], [6.732, 6.713, 19.368], [4.795, 5.3, 12.243], [10.324, 10.549, 17.831], [5.1, 4.071, 17.037], [3.444, 1.096, 15.722], [10.646, 8.341, 16.904], [5.21, 2.589, 19.055], [2.004, 9.608, 15.652], [8.543, 0.345, 10.767], [8.187, 8.345, 13.948], [8.589, 2.761, 19.679], [1.708, 6.918, 15.422], [4.084, 7.795, 15.086], [5.476, 1.637, 12.707], [1.831, 10.03, 12.863], [8.269, 7.519, 16.015], [0.657, 6.192, 13.642]]}, "run_times": ["melt and quench of 2 cells with the learned potential PET-MAD, 64 runs (160 atoms): 1,929 to 5,325 s each on 4 vCPUs (AMD EPYC, Intel Xeon).", "r²SCAN relaxation, 127 runs (160 atoms): 106 to 887 s each on 16 vCPUs (AMD EPYC, Intel Xeon).", "HSE06 single point, 4 runs (160 atoms): 398 to 723 s each on 16 vCPUs (AMD EPYC, Intel Xeon)."]}